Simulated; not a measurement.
{"formula": "C7H9BrCuN", "space_group": "C2/c", "property": "relaxed structure and formation energy", "method": {"name": "r²SCAN+rVV10", "program": "dft", "known_error": "On molecular and organic crystals with hydrogen in our tests, none with a Hubbard U, it put 14 formation energies 0.1 eV per atom below their measured enthalpies, and made volumes 5% too small, on average. Its competing phases and elements may have used any of our builds. Put on one zero, their energies agreed within 0.13 meV per atom in nine of ten, but about one magnetic run in fifty ended in another state."}, "notes": ["The hull is built from a list of measured and predicted phases of these elements, in the same method. Most of those were relaxed by a learned potential and then loosely by DFT, which in a few left the potential's cell as it was.", "In our tests the cohesive energies of 22 transition metals missed by 0.4 eV per atom on average, and a compound carries its elements' errors in proportion.", "The formation energy leaves out zero-point energy, which matters with so much hydrogen.", "An organic compound can lie far above the hull and still keep, since its bonds change only over high barriers.", "The groups are judged by their atoms' distances, and leave out bonds to metals.", "A label such as H1 counts that element's sites, in the structure's order.", "The formation energy is relative to N₂ molecules, H₂ molecules, fcc Cu, graphite and solid Br₂.", "Our list of phases has no other structure of this formula, so none was compared.", "r²SCAN binds monovalent Cu in halides too weakly against divalent Cu and the metal, by 0.3 to 0.5 eV for each Cu atom in our tests against measurement. So it makes the real CuCl, CuBr and CuI unstable, and halides with less Cu too stable.", "r²SCAN+rVV10 puts Cu's and Ag's filled d levels too high, so such a compound's gap is typically 0.6 to 1.1 eV too narrow, and can close."], "structure": {"cell": {"a": 13.174, "b": 14.903, "c": 7.913, "beta": 100.19}, "sites": [["N", "8f", 0.0973, 0.1874, 0.0525], ["H", "8f", 0.1116, 0.407, 0.3422], ["H", "8f", 0.0768, 0.3143, 0.5635], ["H", "8f", 0.0951, 0.2472, 0.287], ["H", "8f", 0.105, 0.1388, 0.8108], ["H", "8f", 0.0857, 0.4788, 0.1612], ["H", "8f", 0.2098, 0.3364, 0.6281], ["H", "8f", 0.163, 0.4201, 0.8887], ["H", "8f", 0.2138, 0.4495, 0.2478], ["H", "8f", 0.165, 0.2242, 0.5891], ["Cu", "8f", 0.0532, 0.0698, 0.1275], ["C", "8f", 0.1058, 0.2595, 0.1562], ["C", "8f", 0.1116, 0.1986, 0.8904], ["C", "8f", 0.1272, 0.345, 0.1024], ["C", "8f", 0.1348, 0.2811, 0.8244], ["C", "8f", 0.1347, 0.424, 0.2205], ["C", "8f", 0.1428, 0.3548, 0.9337], ["C", "8f", 0.1482, 0.2892, 0.6414], ["Br", "8f", 0.1326, 0.0396, 0.4344]], "relaxed_in": "r²SCAN+rVV10", "before_relaxation": {"source": "a measured one from the Crystallography Open Database", "space_group": "C2/c", "cell": {"a": 13.91, "b": 15.111, "c": 8.107, "beta": 99.45}, "sites": [["N", "8f", 0.0966, 0.1867, 0.0408], ["H", "8f", 0.085, 0.4256, 0.2632], ["H", "8f", 0.0881, 0.2761, 0.5695], ["H", "8f", 0.098, 0.2484, 0.2545], ["H", "8f", 0.1033, 0.1532, 0.8086], ["H", "8f", 0.1619, 0.4689, 0.167], ["H", "8f", 0.164, 0.352, 0.6207], ["H", "8f", 0.1647, 0.4064, 0.898], ["H", "8f", 0.1957, 0.4021, 0.3128], ["H", "8f", 0.1991, 0.2534, 0.6188], ["Cu", "8f", 0.0552, 0.0663, 0.1125], ["C", "8f", 0.1077, 0.257, 0.1448], ["C", "8f", 0.1105, 0.2009, 0.8821], ["C", "8f", 0.1324, 0.3409, 0.0987], ["C", "8f", 0.1347, 0.2815, 0.8224], ["C", "8f", 0.1449, 0.4162, 0.2215], ["C", "8f", 0.1467, 0.3513, 0.9339], ["C", "8f", 0.1477, 0.2917, 0.6412], ["Br", "8f", 0.1257, 0.0434, 0.4211]]}}, "values": {"formation_energy_eV_per_atom": -0.118, "energy_above_hull_meV_per_atom": 156, "cohesive_energy_eV_per_atom": 4.61, "band_gap_eV": 1.47, "gap_is_direct": true, "least_direct_gap_eV": 1.47, "density_g_per_cm3": 2.18, "volume_Å3_per_atom": 10.06, "magnetic_order": "none", "covalent_groups_of_non_metals_per_formula_unit": {"C7H9N": 1}, "dimensions_of_bonding": 1, "is_polar": false, "nearest_neighbours_Å": {"H–C": 1.08, "N–C": 1.34, "C–C": 1.39, "N–Cu": 1.97, "Cu–Br": 2.45}, "neighbours": {"N": "2 C at 1.34 Å (118° apart) and 1 Cu at 1.97 Å", "H1, H2, H3, H4, H5, H6, H7, H8 and H9": "1 C at 1.08 to 1.10 Å", "Cu": "1 N at 1.97 Å, 3 Br (1 at 2.45, 1 at 2.51 and 1 at 2.58 Å) and 1 Cu at 2.59 Å [CuNBr₃ tetrahedron, angles 102 to 116°]", "C1 and C2": "1 H at 1.08 to 1.09 Å, 1 N at 1.34 Å and 1 C at 1.39 Å (N–C–C 123°)", "C3 and C4": "3 C at 1.39 to 1.50 Å", "C5 and C7": "3 H at 1.09 to 1.10 Å and 1 C at 1.49 to 1.50 Å", "C6": "1 H at 1.09 Å and 2 C at 1.39 Å (C–C–C 120°)", "Br": "3 Cu (1 at 2.45, 1 at 2.51 and 1 at 2.58 Å)"}, "shortest_distances_of_other_pairs_Å": {"Cu–C": 2.88}, "lowest_mixture_of_other_formulas": [{"formula": "CH4", "space_group": "I-43m", "share_of_atoms": 0.329, "formation_energy_eV_per_atom": -0.258, "structure_is_from": "the Materials Project"}, {"formula": "NH4Br", "space_group": "P-43m", "share_of_atoms": 0.316, "formation_energy_eV_per_atom": -0.6, "structure_is_from": "the Materials Project"}, {"formula": "C", "share_of_atoms": 0.303}, {"formula": "Cu", "share_of_atoms": 0.053}], "energy_above_that_mixture_meV_per_atom": 156}, "measured": ["The calculation began from the structure of COD 7237536 (Liu et al., Journal of Materials Chemistry C, 2019, doi:10.1039/C8TC05020A).", "Measured: volume 11.06 Å³/atom (298 K, diffraction)."], "notes_on_the_results": {"notes": ["DFT reaches this structure both by itself and after a learned potential has taken the relaxation's first steps. No distortion of lower symmetry was looked for, except any that an order of spins or orbitals brings, so the crystal may be unstable against one.", "Its volume ends 9% smaller than in the measured structure from which it began. The calculation leaves out thermal and zero-point expansion.", "Through its 1 N and 3 Br, Cu shares edges with 2 Cu, and corners with 2 Cu (Cu–Br–Cu 123°). That count leaves out C.", "The strongest bonds, judged by their lengths, form chains, and the shortest contact between those is H–H at 2.39 Å. Between atoms other than H it is C–C at 3.38 Å.", "No moments survive from a start with parallel spins.", "The band gap is direct, at Γ."]}, "run_times": {"relaxation_and_ground_state": ["The learned potential PET-MAD, first guess at the structure, which DFT may not use (76 atoms): 43 s on 4 vCPUs (AMD EPYC).", "r²SCAN+rVV10 single point, 2 runs (76 atoms, 12 k-points, spin-polarised): 15 to 18 s each on 16 vCPUs (AMD EPYC).", "r²SCAN+rVV10 relaxation, 5 runs (76 atoms): from 13 s (12 k-points, 2 steps) to 61 s (12 k-points, 18 steps) on 16 vCPUs (AMD EPYC), summing to 2.9 min.", "r²SCAN+rVV10 single point with band energies, 2 runs (76 atoms, 12 k-points): 11 s (bands at 5 k-points) and 30 s (bands at 62 k-points) on 16 vCPUs (AMD EPYC).", "Together these used 69 vCPU-minutes."]}}